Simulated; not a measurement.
{"material": "amorphous GeO₂ on 4H-SiC", "family": "amorphous insulators on GaN and silicon carbide", "design": {"channel": "4H-SiC", "host": "Ge", "guest": null, "share": 0.3, "nitrogen": 0}, "what": "one periodic stack of amorphous GeO₂ and 4H-SiC(0001), with two interfaces", "formula": "C120Ge35H24O82Si120", "method": "Quenched from the melt with the learned potential PET-MAD, and partly relaxed in r²SCAN with the channel's inner planes held. The barriers use this stack's line-up, HSE06 edges for the channel, and dielectric-dependent PBE0 edges for the vibrating glass. The channel is two mirrored halves, whose backs are capped with hydrogen and face each other across a gap.", "check_against_measurements": {"summary": "Barriers for holes were compared with 18 photoemission values from three groups, mostly of simple oxides on GaN. A change of insulator within one group's values was 0.63 eV off, against 1.03 eV for predicting no change, but among the metal oxides alone it was hardly better than predicting no change. Barriers for electrons failed the same check (1.6 eV off, no better than no change), and oxynitrides, the interface's own dipole and the other properties are unchecked.", "properties": {"barrier for holes": {"bar": "missed, with an error in a change of 0.63 eV, where 0.5 was allowed and predicting no change gives 1.03", "least_change_taken_as_resolved": "0.65 eV"}}, "failed": {"barrier for electrons": "an error in a change of 1.63 eV, against a bar of 0.50 and 1.60 for predicting no change"}}, "known_limit": "Against 12 measured cases on GaN and SiC, ten of this method's conduction edges were within about 0.8 eV, as often high as low. MgO's was about 3 eV too low, and that of an oxide of Al and Ti 1.5 eV too high. So a change in the barrier for electrons between insulators was no better than predicting none.", "caveats": ["By our own rule, a cell is partly crystallised if its cations' strongest Bragg peak is over half a perfect crystal's. Glassy ones have 0.15 to 0.4 of it, and some lie between.", "The hybrid's gaps of these glasses can miss those of real films by about 2 eV either way. Silica's is 9.9 eV against a measured 8.9 (Afanas'ev and Stesmans, 2000), and MgO's barriers on GaN are 2.3 eV for holes and 0.1 for electrons, against a measured 1.2 and 2.8 (Supardan and colleagues, 2019)."], "quench_ps": 13.8, "partly_crystallised": false, "strongest_bragg_peak_of_the_cations": 0.202, "barriers_ev": {"electrons": 1.054, "holes": 2.454}, "r2scan_gap_at_one_k_point_ev": 0.0, "largest_force_left_ev_angstrom": 0.053, "structure_from_learned_potential": {"lattice_angstrom": [[9.228, 5.328, 0.0], [-9.228, 5.328, 0.0], [0.0, 0.0, 45.772]], "sites_fractional": [["Si", 0.9994, 0.4965, 0.5988], ["Si", 0.1658, 0.8315, 0.6005], ["Si", 0.9998, 0.9979, 0.5985], ["Si", 0.1609, 0.3268, 0.5974], ["Si", 0.3303, 0.6611, 0.5986], ["Si", 0.3251, 0.1654, 0.6001], ["Si", 0.4994, 0.499, 0.598], ["Si", 0.6698, 0.8397, 0.6001], ["Si", 0.4896, 0.9947, 0.6016], ["Si", 0.6633, 0.3315, 0.5994], ["Si", 0.8313, 0.6642, 0.5986], ["Si", 0.834, 0.1693, 0.5983], ["C", 0.1652, 0.6658, 0.5853], ["C", 0.3291, 0.9995, 0.5859], ["C", 0.163, 0.1637, 0.5837], ["C", 0.3304, 0.4951, 0.5849], ["C", 0.4981, 0.8326, 0.5863], ["C", 0.4963, 0.3299, 0.5851], ["C", 0.6661, 0.6695, 0.5851], ["C", 0.8345, 0.0018, 0.5849], ["C", 0.6605, 0.1621, 0.5868], ["C", 0.8314, 0.497, 0.585], ["C", 0.999, 0.8302, 0.5857], ["C", 0.999, 0.3327, 0.5835], ["Si", 0.1663, 0.6669, 0.5441], ["Si", 0.3327, 1.0, 0.5446], ["Si", 0.1661, 0.1661, 0.5434], ["Si", 0.3328, 0.4991, 0.5437], ["Si", 0.4998, 0.8337, 0.5446], ["Si", 0.4991, 0.3322, 0.5441], ["Si", 0.6667, 0.6676, 0.544], ["Si", 0.8336, 0.0003, 0.5439], ["Si", 0.6647, 0.1655, 0.5446], ["Si", 0.8329, 0.4993, 0.544], ["Si", 0.0001, 0.8327, 0.5442], ["Si", 0.9998, 0.3332, 0.5432], ["C", 0.1667, 0.5, 0.5301], ["C", 0.3333, 0.8333, 0.5301], ["C", 0.1667, 1.0, 0.5301], ["C", 0.3333, 0.3333, 0.5301], ["C", 0.5, 0.6667, 0.5301], ["C", 0.5, 0.1667, 0.5301], ["C", 0.6667, 0.5, 0.5301], ["C", 0.8333, 0.8333, 0.5301], ["C", 0.6667, 1.0, 0.5301], ["C", 0.8333, 0.3333, 0.5301], ["C", 0.0, 0.6667, 0.5301], ["C", 0.0, 0.1667, 0.5301], ["Si", 0.1667, 0.5, 0.4887], ["Si", 0.3333, 0.8333, 0.4887], ["Si", 0.1667, 1.0, 0.4887], ["Si", 0.3333, 0.3333, 0.4887], ["Si", 0.5, 0.6667, 0.4887], ["Si", 0.5, 0.1667, 0.4887], ["Si", 0.6667, 0.5, 0.4887], ["Si", 0.8333, 0.8333, 0.4887], ["Si", 0.6667, 1.0, 0.4887], ["Si", 0.8333, 0.3333, 0.4887], ["Si", 0.0, 0.6667, 0.4887], ["Si", 0.0, 0.1667, 0.4887], ["C", 0.1667, 0.6667, 0.4749], ["C", 0.3333, 0.0, 0.4749], ["C", 0.1667, 0.1667, 0.4749], ["C", 0.3333, 0.5, 0.4749], ["C", 0.5, 0.8333, 0.4749], ["C", 0.5, 0.3333, 0.4749], ["C", 0.6667, 0.6667, 0.4749], ["C", 0.8333, 0.0, 0.4749], ["C", 0.6667, 0.1667, 0.4749], ["C", 0.8333, 0.5, 0.4749], ["C", 0.0, 0.8333, 0.4749], ["C", 0.0, 0.3333, 0.4749], ["Si", 0.1667, 0.6667, 0.4337], ["Si", 0.3333, 0.0, 0.4337], ["Si", 0.1667, 0.1667, 0.4337], ["Si", 0.3333, 0.5, 0.4337], ["Si", 0.5, 0.8333, 0.4337], ["Si", 0.5, 0.3333, 0.4337], ["Si", 0.6667, 0.6667, 0.4337], ["Si", 0.8333, 0.0, 0.4337], ["Si", 0.6667, 0.1667, 0.4337], ["Si", 0.8333, 0.5, 0.4337], ["Si", 0.0, 0.8333, 0.4337], ["Si", 0.0, 0.3333, 0.4337], ["C", 1.0, 0.5, 0.4201], ["C", 0.1667, 0.8333, 0.4201], ["C", 0.0, 0.0, 0.4201], ["C", 0.1667, 0.3333, 0.4201], ["C", 0.3333, 0.6667, 0.4201], ["C", 0.3333, 0.1667, 0.4201], ["C", 0.5, 0.5, 0.4201], ["C", 0.6667, 0.8333, 0.4201], ["C", 0.5, 1.0, 0.4201], ["C", 0.6667, 0.3333, 0.4201], ["C", 0.8333, 0.6667, 0.4201], ["C", 0.8333, 0.1667, 0.4201], ["Si", 1.0, 0.5, 0.3787], ["Si", 0.1667, 0.8333, 0.3787], ["Si", 0.0, 0.0, 0.3787], ["Si", 0.1667, 0.3333, 0.3787], ["Si", 0.3333, 0.6667, 0.3787], ["Si", 0.3333, 0.1667, 0.3787], ["Si", 0.5, 0.5, 0.3787], ["Si", 0.6667, 0.8333, 0.3787], ["Si", 0.5, 1.0, 0.3787], ["Si", 0.6667, 0.3333, 0.3787], ["Si", 0.8333, 0.6667, 0.3787], ["Si", 0.8333, 0.1667, 0.3787], ["C", 0.1667, 0.6667, 0.3649], ["C", 0.3333, 0.0, 0.3649], ["C", 0.1667, 0.1667, 0.3649], ["C", 0.3333, 0.5, 0.3649], ["C", 0.5, 0.8333, 0.3649], ["C", 0.5, 0.3333, 0.3649], ["C", 0.6667, 0.6667, 0.3649], ["C", 0.8333, 0.0, 0.3649], ["C", 0.6667, 0.1667, 0.3649], ["C", 0.8333, 0.5, 0.3649], ["C", 0.0, 0.8333, 0.3649], ["C", 0.0, 0.3333, 0.3649], ["H", 0.1667, 0.6667, 0.3415], ["H", 0.3333, 0.0, 0.3415], ["H", 0.1667, 0.1667, 0.3415], ["H", 0.3333, 0.5, 0.3415], ["H", 0.5, 0.8333, 0.3415], ["H", 0.5, 0.3333, 0.3415], ["H", 0.6667, 0.6667, 0.3415], ["H", 0.8333, 0.0, 0.3415], ["H", 0.6667, 0.1667, 0.3415], ["H", 0.8333, 0.5, 0.3415], ["H", 0.0, 0.8333, 0.3415], ["H", 0.0, 0.3333, 0.3415], ["Si", 0.0059, 0.5075, 0.999], ["Si", 0.1651, 0.8395, 0.9989], ["Si", 0.9968, 0.9984, 0.9991], ["Si", 0.1684, 0.3428, 0.9979], ["Si", 0.3388, 0.6748, 0.0025], ["Si", 0.3378, 0.1761, 0.9981], ["Si", 0.5015, 0.5045, 0.0012], ["Si", 0.6636, 0.838, 0.0001], ["Si", 0.5009, 0.0093, 0.0018], ["Si", 0.6676, 0.3404, 0.0001], ["Si", 0.8397, 0.6766, 0.9981], ["Si", 0.8294, 0.1668, 0.0004], ["C", 0.1695, 0.6736, 0.0138], ["C", 0.3319, 0.0065, 0.0132], ["C", 0.1672, 0.1725, 0.0112], ["C", 0.3341, 0.504, 0.0145], ["C", 0.5014, 0.8415, 0.0155], ["C", 0.5011, 0.3378, 0.0148], ["C", 0.6692, 0.6722, 0.0132], ["C", 0.8325, 0.0021, 0.014], ["C", 0.6682, 0.1744, 0.0149], ["C", 0.8373, 0.5065, 0.0124], ["C", 0.0015, 0.8373, 0.0148], ["C", 0.9998, 0.3365, 0.0128], ["Si", 0.1666, 0.6681, 0.0548], ["Si", 0.3324, 0.0012, 0.0545], ["Si", 0.1669, 0.1678, 0.0536], ["Si", 0.333, 0.4998, 0.0551], ["Si", 0.5004, 0.8348, 0.0557], ["Si", 0.4999, 0.3335, 0.0551], ["Si", 0.6678, 0.6679, 0.0545], ["Si", 0.8333, 1.0, 0.0547], ["Si", 0.6671, 0.1683, 0.0553], ["Si", 0.8343, 0.5014, 0.0541], ["Si", 0.0001, 0.8337, 0.0549], ["Si", 0.0001, 0.3338, 0.0543], ["C", 0.1667, 0.5, 0.0686], ["C", 0.3333, 0.8333, 0.0686], ["C", 0.1667, 1.0, 0.0686], ["C", 0.3333, 0.3333, 0.0686], ["C", 0.5, 0.6667, 0.0686], ["C", 0.5, 0.1667, 0.0686], ["C", 0.6667, 0.5, 0.0686], ["C", 0.8333, 0.8333, 0.0686], ["C", 0.6667, 1.0, 0.0686], ["C", 0.8333, 0.3333, 0.0686], ["C", 0.0, 0.6667, 0.0686], ["C", 0.0, 0.1667, 0.0686], ["Si", 0.1667, 0.5, 0.11], ["Si", 0.3333, 0.8333, 0.11], ["Si", 0.1667, 1.0, 0.11], ["Si", 0.3333, 0.3333, 0.11], ["Si", 0.5, 0.6667, 0.11], ["Si", 0.5, 0.1667, 0.11], ["Si", 0.6667, 0.5, 0.11], ["Si", 0.8333, 0.8333, 0.11], ["Si", 0.6667, 1.0, 0.11], ["Si", 0.8333, 0.3333, 0.11], ["Si", 0.0, 0.6667, 0.11], ["Si", 0.0, 0.1667, 0.11], ["C", 0.1667, 0.6667, 0.1238], ["C", 0.3333, 0.0, 0.1238], ["C", 0.1667, 0.1667, 0.1238], ["C", 0.3333, 0.5, 0.1238], ["C", 0.5, 0.8333, 0.1238], ["C", 0.5, 0.3333, 0.1238], ["C", 0.6667, 0.6667, 0.1238], ["C", 0.8333, 0.0, 0.1238], ["C", 0.6667, 0.1667, 0.1238], ["C", 0.8333, 0.5, 0.1238], ["C", 0.0, 0.8333, 0.1238], ["C", 0.0, 0.3333, 0.1238], ["Si", 0.1667, 0.6667, 0.165], ["Si", 0.3333, 0.0, 0.165], ["Si", 0.1667, 0.1667, 0.165], ["Si", 0.3333, 0.5, 0.165], ["Si", 0.5, 0.8333, 0.165], ["Si", 0.5, 0.3333, 0.165], ["Si", 0.6667, 0.6667, 0.165], ["Si", 0.8333, 0.0, 0.165], ["Si", 0.6667, 0.1667, 0.165], ["Si", 0.8333, 0.5, 0.165], ["Si", 0.0, 0.8333, 0.165], ["Si", 0.0, 0.3333, 0.165], ["C", 1.0, 0.5, 0.1787], ["C", 0.1667, 0.8333, 0.1787], ["C", 0.0, 0.0, 0.1787], ["C", 0.1667, 0.3333, 0.1787], ["C", 0.3333, 0.6667, 0.1787], ["C", 0.3333, 0.1667, 0.1787], ["C", 0.5, 0.5, 0.1787], ["C", 0.6667, 0.8333, 0.1787], ["C", 0.5, 1.0, 0.1787], ["C", 0.6667, 0.3333, 0.1787], ["C", 0.8333, 0.6667, 0.1787], ["C", 0.8333, 0.1667, 0.1787], ["Si", 1.0, 0.5, 0.22], ["Si", 0.1667, 0.8333, 0.22], ["Si", 0.0, 0.0, 0.22], ["Si", 0.1667, 0.3333, 0.22], ["Si", 0.3333, 0.6667, 0.22], ["Si", 0.3333, 0.1667, 0.22], ["Si", 0.5, 0.5, 0.22], ["Si", 0.6667, 0.8333, 0.22], ["Si", 0.5, 1.0, 0.22], ["Si", 0.6667, 0.3333, 0.22], ["Si", 0.8333, 0.6667, 0.22], ["Si", 0.8333, 0.1667, 0.22], ["C", 0.1667, 0.6667, 0.2338], ["C", 0.3333, 0.0, 0.2338], ["C", 0.1667, 0.1667, 0.2338], ["C", 0.3333, 0.5, 0.2338], ["C", 0.5, 0.8333, 0.2338], ["C", 0.5, 0.3333, 0.2338], ["C", 0.6667, 0.6667, 0.2338], ["C", 0.8333, 0.0, 0.2338], ["C", 0.6667, 0.1667, 0.2338], ["C", 0.8333, 0.5, 0.2338], ["C", 0.0, 0.8333, 0.2338], ["C", 0.0, 0.3333, 0.2338], ["H", 0.1667, 0.6667, 0.2572], ["H", 0.3333, 0.0, 0.2572], ["H", 0.1667, 0.1667, 0.2572], ["H", 0.3333, 0.5, 0.2572], ["H", 0.5, 0.8333, 0.2572], ["H", 0.5, 0.3333, 0.2572], ["H", 0.6667, 0.6667, 0.2572], ["H", 0.8333, 0.0, 0.2572], ["H", 0.6667, 0.1667, 0.2572], ["H", 0.8333, 0.5, 0.2572], ["H", 0.0, 0.8333, 0.2572], ["H", 0.0, 0.3333, 0.2572], ["O", 0.6629, 0.5317, 0.6858], ["Ge", 0.955, 0.2507, 0.7498], ["O", 0.9579, 0.7186, 0.9107], ["O", 0.3294, 0.6506, 0.6334], ["O", 0.3584, 0.4899, 0.8833], ["O", 0.5066, 0.0658, 0.8693], ["O", 0.6614, 0.3451, 0.6353], ["Ge", 0.485, 0.7465, 0.9389], ["O", 0.1213, 0.2597, 0.742], ["Ge", 0.606, 0.6551, 0.6969], ["O", 0.858, 0.3433, 0.682], ["O", 0.9809, 0.9736, 0.9646], ["Ge", 0.424, 0.9201, 0.7783], ["O", 0.1409, 0.6748, 0.8183], ["O", 0.3474, 0.673, 0.9671], ["O", 0.4077, 0.4265, 0.8366], ["O", 0.2928, 0.9716, 0.6936], ["Ge", 0.7539, 0.8387, 0.8537], ["O", 0.8016, 0.8343, 0.7624], ["Ge", 0.0325, 0.5088, 0.8364], ["O", 0.2976, 0.1648, 0.6351], ["O", 0.6699, 0.3197, 0.7715], ["O", 0.1315, 0.2128, 0.8227], ["Ge", 0.6486, 0.0618, 0.9429], ["O", 0.5397, 0.9108, 0.9208], ["Ge", 0.943, 0.5769, 0.7471], ["O", 0.5055, 0.0284, 0.9668], ["O", 0.568, 0.8851, 0.7781], ["O", 0.4644, 0.9842, 0.6374], ["O", 0.1552, 0.8443, 0.9636], ["O", 0.3057, 0.7497, 0.6839], ["Ge", 0.7196, 0.2995, 0.8069], ["O", 0.2884, 0.6312, 0.9181], ["O", 0.1749, 0.3684, 0.9622], ["O", 0.5391, 0.3998, 0.9099], ["O", 0.687, 0.8651, 0.6353], ["O", 0.7869, 0.8875, 0.8174], ["O", 0.1353, 0.4356, 0.68], ["O", 0.4068, 0.2961, 0.7369], ["O", 0.9068, 0.3902, 0.8118], ["O", 0.9552, 0.7578, 0.8412], ["Ge", 0.7271, 0.19, 0.6993], ["Ge", 0.1466, 0.4931, 0.9406], ["O", 0.029, 0.521, 0.9637], ["O", 0.2162, 0.8347, 0.8731], ["O", 0.9322, 0.6547, 0.7813], ["Ge", 0.2106, 0.8799, 0.7275], ["O", 0.7091, 0.2065, 0.9183], ["Ge", 0.777, 0.9749, 0.6666], ["O", 0.155, 0.2325, 0.883], ["O", 0.3604, 0.2028, 0.9624], ["O", 0.958, 0.1284, 0.6741], ["O", 0.8442, 0.1864, 0.6334], ["O", 0.1416, 0.3062, 0.6335], ["Ge", 0.8767, 0.2462, 0.9034], ["Ge", 0.2915, 0.5914, 0.6697], ["O", 0.916, 0.9238, 0.8731], ["O", 0.8993, 0.1014, 0.9146], ["Ge", 0.5324, 0.2393, 0.744], ["Ge", 0.3438, 0.9738, 0.8504], ["O", 0.665, 0.1208, 0.8173], ["Ge", 0.0463, 0.7669, 0.8083], ["O", 0.9756, 0.548, 0.8692], ["O", 0.0091, 0.9979, 0.6341], ["O", 0.0337, 0.4055, 0.911], ["O", 0.2655, 0.804, 0.7578], ["O", 0.5994, 0.5594, 0.7902], ["O", 0.8079, 0.1505, 0.9654], ["Ge", 0.2174, 0.116, 0.8127], ["O", 0.5004, 0.498, 0.9657], ["Ge", 0.5062, 0.3993, 0.8097], ["O", 0.9776, 0.4306, 0.7512], ["Ge", 0.3219, 0.6428, 0.8757], ["O", 0.5648, 0.6305, 0.7338], ["O", 0.0519, 0.7102, 0.7216], ["O", 0.655, 0.0286, 0.6797], ["O", 0.1703, 0.8299, 0.6364], ["O", 0.5122, 0.4997, 0.6333], ["O", 0.7485, 0.832, 0.6903], ["Ge", 0.6968, 0.6445, 0.758], ["O", 0.6431, 0.9112, 0.8637], ["O", 0.639, 0.8417, 0.9653], ["O", 0.1643, 0.4665, 0.85], ["O", 0.3778, 0.2322, 0.7932], ["O", 0.8204, 0.6518, 0.6341], ["Ge", 0.0224, 0.7317, 0.8753], ["O", 0.2752, 0.0912, 0.8473], ["Ge", 0.2302, 0.3381, 0.8516], ["Ge", 0.3149, 0.8888, 0.6619], ["O", 0.2313, 0.2072, 0.6874], ["O", 0.8848, 0.1312, 0.7808], ["O", 0.1102, 0.9965, 0.9176], ["O", 0.6328, 0.3681, 0.8287], ["O", 0.5777, 0.6772, 0.9197], ["Ge", 0.6644, 0.0796, 0.8546], ["O", 0.433, 0.5763, 0.6829], ["O", 0.1597, 0.0096, 0.738], ["O", 0.6569, 0.3479, 0.9644], ["O", 0.3727, 0.93, 0.8147], ["O", 0.7685, 0.5499, 0.7387], ["Ge", 0.1371, 0.1547, 0.6546], ["O", 0.6639, 0.652, 0.8642], ["O", 0.8578, 0.6919, 0.9631], ["O", 0.802, 0.1455, 0.7289], ["O", 0.1211, 0.9466, 0.7962], ["O", 0.6037, 0.2421, 0.7098], ["Ge", 0.0245, 0.0658, 0.8968], ["Ge", 0.2228, 0.1878, 0.7253], ["Ge", 0.0106, 0.8432, 0.9423], ["O", 0.0073, 0.4836, 0.6338], ["Ge", 0.9793, 0.3343, 0.6571], ["O", 0.8332, 0.226, 0.8659], ["Ge", 0.6648, 0.5012, 0.6493], ["Ge", 0.5136, 0.359, 0.9471], ["O", 0.4504, 0.0599, 0.7548], ["Ge", 0.7555, 0.9438, 0.7833], ["Ge", 0.5417, 0.5513, 0.8924]]}, "structure_after_r2scan": {"lattice_angstrom": [[9.228, 5.328, 0.0], [-9.228, 5.328, 0.0], [0.0, 0.0, 45.772]], "sites_fractional": [["Si", 0.0006, 0.4971, 0.5984], ["Si", 0.1674, 0.8307, 0.6006], ["Si", 0.0012, 0.9962, 0.5981], ["Si", 0.1618, 0.325, 0.5978], ["Si", 0.3317, 0.6594, 0.5988], ["Si", 0.3262, 0.165, 0.6002], ["Si", 0.5008, 0.4984, 0.598], ["Si", 0.6715, 0.8382, 0.6003], ["Si", 0.4911, 0.9941, 0.6018], ["Si", 0.6645, 0.3306, 0.5991], ["Si", 0.8321, 0.6632, 0.5986], ["Si", 0.8359, 0.1694, 0.5986], ["C", 0.1665, 0.6648, 0.5852], ["C", 0.3297, 0.9984, 0.5859], ["C", 0.1632, 0.1622, 0.5835], ["C", 0.3307, 0.493, 0.585], ["C", 0.4985, 0.8308, 0.5865], ["C", 0.4965, 0.3284, 0.585], ["C", 0.6663, 0.6681, 0.5849], ["C", 0.8347, 0.0007, 0.585], ["C", 0.6612, 0.1605, 0.5868], ["C", 0.8319, 0.4958, 0.5846], ["C", 0.9992, 0.8277, 0.5855], ["C", 0.9999, 0.332, 0.5836], ["Si", 0.167, 0.6671, 0.5442], ["Si", 0.3332, 0.0003, 0.5446], ["Si", 0.1667, 0.1664, 0.5433], ["Si", 0.333, 0.4988, 0.5438], ["Si", 0.5004, 0.8337, 0.5447], ["Si", 0.4993, 0.3322, 0.5441], ["Si", 0.6671, 0.6679, 0.544], ["Si", 0.8341, 0.0006, 0.544], ["Si", 0.6653, 0.1654, 0.5447], ["Si", 0.8334, 0.4997, 0.5439], ["Si", 0.0005, 0.8324, 0.5442], ["Si", 0.0005, 0.3335, 0.5434], ["C", 0.1667, 0.5, 0.5301], ["C", 0.3333, 0.8333, 0.5301], ["C", 0.1667, 1.0, 0.5301], ["C", 0.3333, 0.3333, 0.5301], ["C", 0.5, 0.6667, 0.5301], ["C", 0.5, 0.1667, 0.5301], ["C", 0.6667, 0.5, 0.5301], ["C", 0.8333, 0.8333, 0.5301], ["C", 0.6667, 1.0, 0.5301], ["C", 0.8333, 0.3333, 0.5301], ["C", 0.0, 0.6667, 0.5301], ["C", 0.0, 0.1667, 0.5301], ["Si", 0.1667, 0.5, 0.4887], ["Si", 0.3333, 0.8333, 0.4887], ["Si", 0.1667, 1.0, 0.4887], ["Si", 0.3333, 0.3333, 0.4887], ["Si", 0.5, 0.6667, 0.4887], ["Si", 0.5, 0.1667, 0.4887], ["Si", 0.6667, 0.5, 0.4887], ["Si", 0.8333, 0.8333, 0.4887], ["Si", 0.6667, 1.0, 0.4887], ["Si", 0.8333, 0.3333, 0.4887], ["Si", 0.0, 0.6667, 0.4887], ["Si", 0.0, 0.1667, 0.4887], ["C", 0.1667, 0.6667, 0.4749], ["C", 0.3333, 0.0, 0.4749], ["C", 0.1667, 0.1667, 0.4749], ["C", 0.3333, 0.5, 0.4749], ["C", 0.5, 0.8333, 0.4749], ["C", 0.5, 0.3333, 0.4749], ["C", 0.6667, 0.6667, 0.4749], ["C", 0.8333, 0.0, 0.4749], ["C", 0.6667, 0.1667, 0.4749], ["C", 0.8333, 0.5, 0.4749], ["C", 0.0, 0.8333, 0.4749], ["C", 0.0, 0.3333, 0.4749], ["Si", 0.1667, 0.6667, 0.4337], ["Si", 0.3333, 0.0, 0.4337], ["Si", 0.1667, 0.1667, 0.4337], ["Si", 0.3333, 0.5, 0.4337], ["Si", 0.5, 0.8333, 0.4337], ["Si", 0.5, 0.3333, 0.4337], ["Si", 0.6667, 0.6667, 0.4337], ["Si", 0.8333, 0.0, 0.4337], ["Si", 0.6667, 0.1667, 0.4337], ["Si", 0.8333, 0.5, 0.4337], ["Si", 0.0, 0.8333, 0.4337], ["Si", 0.0, 0.3333, 0.4337], ["C", 1.0, 0.5, 0.4201], ["C", 0.1667, 0.8333, 0.4201], ["C", 0.0, 0.0, 0.4201], ["C", 0.1667, 0.3333, 0.4201], ["C", 0.3333, 0.6667, 0.4201], ["C", 0.3333, 0.1667, 0.4201], ["C", 0.5, 0.5, 0.4201], ["C", 0.6667, 0.8333, 0.4201], ["C", 0.5, 1.0, 0.4201], ["C", 0.6667, 0.3333, 0.4201], ["C", 0.8333, 0.6667, 0.4201], ["C", 0.8333, 0.1667, 0.4201], ["Si", 1.0, 0.5, 0.3787], ["Si", 0.1667, 0.8333, 0.3787], ["Si", 0.0, 0.0, 0.3787], ["Si", 0.1667, 0.3333, 0.3787], ["Si", 0.3333, 0.6667, 0.3787], ["Si", 0.3333, 0.1667, 0.3787], ["Si", 0.5, 0.5, 0.3787], ["Si", 0.6667, 0.8333, 0.3787], ["Si", 0.5, 1.0, 0.3787], ["Si", 0.6667, 0.3333, 0.3787], ["Si", 0.8333, 0.6667, 0.3787], ["Si", 0.8333, 0.1667, 0.3787], ["C", 0.1667, 0.6667, 0.3649], ["C", 0.3333, 0.0, 0.3649], ["C", 0.1667, 0.1667, 0.3649], ["C", 0.3333, 0.5, 0.3649], ["C", 0.5, 0.8333, 0.3649], ["C", 0.5, 0.3333, 0.3649], ["C", 0.6667, 0.6667, 0.3649], ["C", 0.8333, 0.0, 0.3649], ["C", 0.6667, 0.1667, 0.3649], ["C", 0.8333, 0.5, 0.3649], ["C", 0.0, 0.8333, 0.3649], ["C", 0.0, 0.3333, 0.3649], ["H", 0.1667, 0.6667, 0.3415], ["H", 0.3333, 0.0, 0.3415], ["H", 0.1667, 0.1667, 0.3415], ["H", 0.3333, 0.5, 0.3415], ["H", 0.5, 0.8333, 0.3415], ["H", 0.5, 0.3333, 0.3415], ["H", 0.6667, 0.6667, 0.3415], ["H", 0.8333, 0.0, 0.3415], ["H", 0.6667, 0.1667, 0.3415], ["H", 0.8333, 0.5, 0.3415], ["H", 0.0, 0.8333, 0.3415], ["H", 0.0, 0.3333, 0.3415], ["Si", 0.0064, 0.505, 0.9986], ["Si", 0.1664, 0.8367, 0.9988], ["Si", 0.9984, 0.997, 0.9985], ["Si", 0.1689, 0.34, 0.998], ["Si", 0.3396, 0.6726, 0.002], ["Si", 0.3379, 0.1736, 0.9981], ["Si", 0.5019, 0.5024, 0.001], ["Si", 0.665, 0.8354, 0.0001], ["Si", 0.5011, 0.0069, 0.0015], ["Si", 0.6685, 0.3381, 0.0], ["Si", 0.8395, 0.674, 0.998], ["Si", 0.8299, 0.1645, 1.0], ["C", 0.1694, 0.6704, 0.0136], ["C", 0.3316, 0.0035, 0.013], ["C", 0.1668, 0.1694, 0.0112], ["C", 0.3341, 0.5016, 0.0143], ["C", 0.5015, 0.8392, 0.0152], ["C", 0.5011, 0.3354, 0.0146], ["C", 0.669, 0.6691, 0.0132], ["C", 0.8334, 0.9998, 0.0137], ["C", 0.6681, 0.1716, 0.0147], ["C", 0.8374, 0.5036, 0.0123], ["C", 0.0014, 0.8342, 0.0146], ["C", 0.9992, 0.3335, 0.0126], ["Si", 0.1671, 0.6679, 0.0547], ["Si", 0.3327, 0.0009, 0.0545], ["Si", 0.1671, 0.1675, 0.0537], ["Si", 0.3335, 0.4999, 0.055], ["Si", 0.5007, 0.8348, 0.0555], ["Si", 0.5002, 0.3335, 0.0551], ["Si", 0.6681, 0.6676, 0.0545], ["Si", 0.8338, 0.0, 0.0546], ["Si", 0.6675, 0.1682, 0.0552], ["Si", 0.8347, 0.5013, 0.0541], ["Si", 0.0005, 0.8338, 0.0548], ["Si", 0.0001, 0.3336, 0.0542], ["C", 0.1667, 0.5, 0.0686], ["C", 0.3333, 0.8333, 0.0686], ["C", 0.1667, 1.0, 0.0686], ["C", 0.3333, 0.3333, 0.0686], ["C", 0.5, 0.6667, 0.0686], ["C", 0.5, 0.1667, 0.0686], ["C", 0.6667, 0.5, 0.0686], ["C", 0.8333, 0.8333, 0.0686], ["C", 0.6667, 1.0, 0.0686], ["C", 0.8333, 0.3333, 0.0686], ["C", 0.0, 0.6667, 0.0686], ["C", 0.0, 0.1667, 0.0686], ["Si", 0.1667, 0.5, 0.11], ["Si", 0.3333, 0.8333, 0.11], ["Si", 0.1667, 1.0, 0.11], ["Si", 0.3333, 0.3333, 0.11], ["Si", 0.5, 0.6667, 0.11], ["Si", 0.5, 0.1667, 0.11], ["Si", 0.6667, 0.5, 0.11], ["Si", 0.8333, 0.8333, 0.11], ["Si", 0.6667, 1.0, 0.11], ["Si", 0.8333, 0.3333, 0.11], ["Si", 0.0, 0.6667, 0.11], ["Si", 0.0, 0.1667, 0.11], ["C", 0.1667, 0.6667, 0.1238], ["C", 0.3333, 0.0, 0.1238], ["C", 0.1667, 0.1667, 0.1238], ["C", 0.3333, 0.5, 0.1238], ["C", 0.5, 0.8333, 0.1238], ["C", 0.5, 0.3333, 0.1238], ["C", 0.6667, 0.6667, 0.1238], ["C", 0.8333, 0.0, 0.1238], ["C", 0.6667, 0.1667, 0.1238], ["C", 0.8333, 0.5, 0.1238], ["C", 0.0, 0.8333, 0.1238], ["C", 0.0, 0.3333, 0.1238], ["Si", 0.1667, 0.6667, 0.165], ["Si", 0.3333, 0.0, 0.165], ["Si", 0.1667, 0.1667, 0.165], ["Si", 0.3333, 0.5, 0.165], ["Si", 0.5, 0.8333, 0.165], ["Si", 0.5, 0.3333, 0.165], ["Si", 0.6667, 0.6667, 0.165], ["Si", 0.8333, 0.0, 0.165], ["Si", 0.6667, 0.1667, 0.165], ["Si", 0.8333, 0.5, 0.165], ["Si", 0.0, 0.8333, 0.165], ["Si", 0.0, 0.3333, 0.165], ["C", 1.0, 0.5, 0.1787], ["C", 0.1667, 0.8333, 0.1787], ["C", 0.0, 0.0, 0.1787], ["C", 0.1667, 0.3333, 0.1787], ["C", 0.3333, 0.6667, 0.1787], ["C", 0.3333, 0.1667, 0.1787], ["C", 0.5, 0.5, 0.1787], ["C", 0.6667, 0.8333, 0.1787], ["C", 0.5, 1.0, 0.1787], ["C", 0.6667, 0.3333, 0.1787], ["C", 0.8333, 0.6667, 0.1787], ["C", 0.8333, 0.1667, 0.1787], ["Si", 1.0, 0.5, 0.22], ["Si", 0.1667, 0.8333, 0.22], ["Si", 0.0, 0.0, 0.22], ["Si", 0.1667, 0.3333, 0.22], ["Si", 0.3333, 0.6667, 0.22], ["Si", 0.3333, 0.1667, 0.22], ["Si", 0.5, 0.5, 0.22], ["Si", 0.6667, 0.8333, 0.22], ["Si", 0.5, 1.0, 0.22], ["Si", 0.6667, 0.3333, 0.22], ["Si", 0.8333, 0.6667, 0.22], ["Si", 0.8333, 0.1667, 0.22], ["C", 0.1667, 0.6667, 0.2338], ["C", 0.3333, 0.0, 0.2338], ["C", 0.1667, 0.1667, 0.2338], ["C", 0.3333, 0.5, 0.2338], ["C", 0.5, 0.8333, 0.2338], ["C", 0.5, 0.3333, 0.2338], ["C", 0.6667, 0.6667, 0.2338], ["C", 0.8333, 0.0, 0.2338], ["C", 0.6667, 0.1667, 0.2338], ["C", 0.8333, 0.5, 0.2338], ["C", 0.0, 0.8333, 0.2338], ["C", 0.0, 0.3333, 0.2338], ["H", 0.1667, 0.6667, 0.2572], ["H", 0.3333, 0.0, 0.2572], ["H", 0.1667, 0.1667, 0.2572], ["H", 0.3333, 0.5, 0.2572], ["H", 0.5, 0.8333, 0.2572], ["H", 0.5, 0.3333, 0.2572], ["H", 0.6667, 0.6667, 0.2572], ["H", 0.8333, 0.0, 0.2572], ["H", 0.6667, 0.1667, 0.2572], ["H", 0.8333, 0.5, 0.2572], ["H", 0.0, 0.8333, 0.2572], ["H", 0.0, 0.3333, 0.2572], ["O", 0.6606, 0.5161, 0.6859], ["Ge", 0.9575, 0.2319, 0.7502], ["O", 0.9588, 0.7029, 0.9108], ["O", 0.3301, 0.6431, 0.6334], ["O", 0.3627, 0.4784, 0.8833], ["O", 0.5082, 0.0456, 0.8694], ["O", 0.6628, 0.3421, 0.6348], ["Ge", 0.4908, 0.7406, 0.9394], ["O", 0.1246, 0.2443, 0.7422], ["Ge", 0.6022, 0.636, 0.6985], ["O", 0.8557, 0.3342, 0.6822], ["O", 0.9847, 0.9678, 0.9641], ["Ge", 0.4246, 0.8987, 0.7787], ["O", 0.1394, 0.6536, 0.8173], ["O", 0.3492, 0.6698, 0.9666], ["O", 0.4179, 0.4025, 0.8389], ["O", 0.2905, 0.9594, 0.6944], ["Ge", 0.7592, 0.8222, 0.8536], ["O", 0.8003, 0.8122, 0.7616], ["Ge", 0.0354, 0.4889, 0.8361], ["O", 0.2969, 0.1635, 0.635], ["O", 0.6749, 0.2963, 0.7715], ["O", 0.1425, 0.2, 0.8227], ["Ge", 0.6463, 0.0562, 0.9428], ["O", 0.5408, 0.9029, 0.9209], ["Ge", 0.9445, 0.5577, 0.7475], ["O", 0.5035, 0.0235, 0.9664], ["O", 0.5682, 0.8629, 0.7773], ["O", 0.465, 0.9814, 0.6373], ["O", 0.1552, 0.8352, 0.9634], ["O", 0.3124, 0.7454, 0.6834], ["Ge", 0.7261, 0.2772, 0.8069], ["O", 0.285, 0.6184, 0.9179], ["O", 0.1744, 0.3612, 0.9623], ["O", 0.5422, 0.391, 0.9105], ["O", 0.6898, 0.8587, 0.6354], ["O", 0.7832, 0.8563, 0.8166], ["O", 0.1345, 0.432, 0.6793], ["O", 0.407, 0.274, 0.7374], ["O", 0.9141, 0.3674, 0.811], ["O", 0.956, 0.7383, 0.8418], ["Ge", 0.7304, 0.1768, 0.6996], ["Ge", 0.144, 0.4827, 0.9405], ["O", 0.0276, 0.5138, 0.9631], ["O", 0.2167, 0.8066, 0.873], ["O", 0.931, 0.6373, 0.7813], ["Ge", 0.2104, 0.8623, 0.7284], ["O", 0.7093, 0.197, 0.9173], ["Ge", 0.7761, 0.9567, 0.6681], ["O", 0.1589, 0.2192, 0.8833], ["O", 0.3591, 0.1979, 0.9623], ["O", 0.9554, 0.1054, 0.6743], ["O", 0.8488, 0.189, 0.6336], ["O", 0.1379, 0.2985, 0.6337], ["Ge", 0.8768, 0.2318, 0.9033], ["Ge", 0.295, 0.5855, 0.6699], ["O", 0.9271, 0.9225, 0.8701], ["O", 0.8973, 0.085, 0.914], ["Ge", 0.533, 0.218, 0.7449], ["Ge", 0.3447, 0.9495, 0.851], ["O", 0.6671, 0.0975, 0.8171], ["Ge", 0.0455, 0.7477, 0.8087], ["O", 0.974, 0.5255, 0.8686], ["O", 0.0132, 0.9906, 0.6333], ["O", 0.0337, 0.3906, 0.9108], ["O", 0.266, 0.7842, 0.7578], ["O", 0.5986, 0.5334, 0.7905], ["O", 0.8068, 0.145, 0.9649], ["Ge", 0.2219, 0.0958, 0.8137], ["O", 0.5007, 0.4942, 0.9653], ["Ge", 0.5132, 0.3767, 0.8112], ["O", 0.9806, 0.4122, 0.7507], ["Ge", 0.3213, 0.6283, 0.8766], ["O", 0.562, 0.6044, 0.7351], ["O", 0.0534, 0.6913, 0.7219], ["O", 0.6567, 0.0164, 0.6794], ["O", 0.1733, 0.8268, 0.6364], ["O", 0.5147, 0.498, 0.6333], ["O", 0.7439, 0.8111, 0.6909], ["Ge", 0.6982, 0.6214, 0.7589], ["O", 0.6437, 0.89, 0.8629], ["O", 0.6425, 0.8344, 0.9652], ["O", 0.1721, 0.4529, 0.8492], ["O", 0.3864, 0.2087, 0.7948], ["O", 0.82, 0.6481, 0.634], ["Ge", 0.0222, 0.7087, 0.8757], ["O", 0.2724, 0.0635, 0.8483], ["Ge", 0.2375, 0.3239, 0.8522], ["Ge", 0.3169, 0.8844, 0.6622], ["O", 0.2303, 0.1945, 0.6878], ["O", 0.8844, 0.1076, 0.7803], ["O", 0.1095, 0.98, 0.9169], ["O", 0.6454, 0.3509, 0.829], ["O", 0.5798, 0.6722, 0.9186], ["Ge", 0.6662, 0.0597, 0.8548], ["O", 0.4313, 0.5638, 0.6836], ["O", 0.1564, 0.9903, 0.7382], ["O", 0.6578, 0.3433, 0.9643], ["O", 0.3754, 0.9067, 0.8152], ["O", 0.7692, 0.5283, 0.7387], ["Ge", 0.1324, 0.1452, 0.6552], ["O", 0.6731, 0.6376, 0.8652], ["O", 0.856, 0.6861, 0.9628], ["O", 0.8097, 0.1302, 0.7277], ["O", 0.1247, 0.9276, 0.7965], ["O", 0.6033, 0.2225, 0.7105], ["Ge", 0.0256, 0.0529, 0.8966], ["Ge", 0.2233, 0.1693, 0.7257], ["Ge", 0.0109, 0.8321, 0.9423], ["O", 0.0064, 0.4873, 0.6335], ["Ge", 0.9791, 0.34, 0.6563], ["O", 0.8346, 0.2074, 0.8656], ["Ge", 0.6658, 0.4966, 0.6493], ["Ge", 0.5135, 0.3531, 0.9477], ["O", 0.4507, 0.0371, 0.7546], ["Ge", 0.755, 0.9206, 0.7832], ["Ge", 0.5456, 0.541, 0.8927]]}, "definitions": "The barrier for holes is the channel's valence edge less the insulator's, and that for electrons is the insulator's conduction edge less the channel's. By our own rule, the glass's valence edge passes over one filled level for every 20 anions, which in oxides usually puts it 0.2 to 0.7 eV under the highest, and with nitrogen can put it further. Its conduction edge passes over up to as many empty levels that are spread over fewer than ten atoms.", "run_times": ["r²SCAN and HSE06 on the channel's crystal (8 atoms): 8 s on 16 vCPUs (Intel Xeon).", "melt, quench and vibrations of the glass with PET-MAD, 6 runs (114 atoms): 2,234 to 2,953 s each on 4 vCPUs (AMD EPYC).", "r²SCAN relaxation of the glass in the DFT code, 6 runs (114 atoms): 148 to 634 s each on 16 vCPUs (AMD EPYC, Intel Xeon).", "levels of the glass in the DFT code, once with HSE06 and twice with dielectric-dependent PBE0, 6 runs (114 atoms): 408 to 4,064 s each on 16 vCPUs (AMD EPYC, Intel Xeon).", "melt and quench of the insulator on the channel with PET-MAD, 10 runs (285 atoms): 1,454 to 3,726 s each on 16 vCPUs (AMD EPYC).", "r²SCAN relaxation of the stack in the DFT code, 10 runs (381 atoms): 184 to 346 s each on 16 vCPUs (AMD EPYC)."]}